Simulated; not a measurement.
{"film": "amorphous In–Zn oxide (In:Zn = 2:1)", "defect": "one added H", "series": "Added H atoms in amorphous In–Zn oxide (In:Zn = 2:1), from site to site", "method": "Plane-wave PAW DFT in our DFT code, at the one k-point (¼, ¼, ¼) and at the film's own fixed lattice. r²SCAN found the structures, with the middle of a smooth cutoff at 330 eV in the searches and then at 540 eV. HSE06, DD-PBE0 and HISS are single points at those structures, at 510 eV. DD-PBE0 has 1/ε∞ = 0.246 of exact exchange, by the film's calculated ε∞, and HISS is a double range-separated hybrid. An even number of electrons was relaxed without spin, and then tested for a lower magnetic state in r²SCAN, but in the hybrids only at saddles with a narrow gap. \"HSE06, relaxed\" is no single point, but has each structure converged again in HSE06. At each charge DFT relaxed starting structures about the site, and for a full shell that stayed there a learned potential proposed more. The lowest form at the site was taken, which needn't be the lowest in the cell. Where hops were searched, it then settled, step by step, into any lower minimum that it reaches with its electrons kept, either over less than 0.2 eV or, if that minimum is no hop away, by a way no higher than its lowest hop. Values are for the settled form unless they say otherwise. H was searched throughout one sphere, of radius 3.5 Å about an O, so its forms lie at different places. At +1 it's a hydroxyl. At −1 it was searched as H⁻ on metal, and separately as a hydroxyl beside two electrons that metals trap within 4.2 Å of the H, and a level takes the lower of those in each method unless it says otherwise. That second search mostly began by drawing two metals together as the O between them made way. It had no learned potential, hops or settling, so how fast its form arises is unknown, and charge 0 wasn't started from it. A hop moves an O or H by over 1.5 Å to another site, or changes what an H is bonded to. It keeps any trapped electrons at every minimum and saddle on its way, and in r²SCAN has a barrier back of at least 0.15 eV. Its barrier is r²SCAN's highest saddle over the start, with no zero-point energy or correction for images. Where it has several, those within 0.1 eV of that one were tested too, and some lower ones, as where its prefactor is large. Its rate adds the waiting time over any of them that lengthens the wait by a quarter or more in some method. An untested one may still be the slowest. A rate is along that one way, and counts no time in any minimum but the start. A hop's end may fall further. A single hop may be undone, so these aren't the activation energies of diffusion. Climbing-image nudged elastic bands (NEBs) ran towards the likeliest neighbouring minima. A saddle was sought at each hump, and any that converged was relaxed down both sides, until saddles, or NEBs with no hump, joined the two ends, or a few rounds had run. The lowest hops found are given, with each sort of end in turn. Rates are from harmonic transition-state theory with quantum modes and no thermal expansion, times Skodje and Truhlar's tunnelling factor for a parabolic barrier. A prefactor is one saddle's rate divided by exp(−barrier/kT), so it includes the zero-point energy, which the barrier leaves out. Every method's rate has r²SCAN's prefactor, in which any other mode within 15 cm⁻¹ of zero counts as 15. The modes are the whole cell's, at the lower cutoff. Structures and charges are r²SCAN's. In, Ga and Zn count as bonded to O within 2.65, 2.35 and 2.5 Å, and to H within 2.45, 2.2 and 2.25. A bond to O is broken or made if it passes that by 0.15 Å on both sides. Coordinates are in Å from the O, the vacant site, the H or the middle of two H.", "film's_making": "The film is modelled by 8 cubic, periodic and stoichiometric cells of 168 atoms, with no surface and no hydrogen of their own. A learned potential cooled each from a melt, at 30 K/ps from 1,900 to 700 K, at no pressure. Most compositions were cooled more slowly, but those like this one then tend to crystallise. r²SCAN relaxed the cells to zero pressure, though a cube keeps a shear stress of about 1 GPa, and aged them: it put a vacancy (neutral, and +2) or a proton at each O, or a hydride beside each metal atom, relaxed, undid that and relaxed again, and kept any form that was over 0.04 eV lower with no O–O or metal–metal bond. A wider search can still find lower ones. A sputtered or ALD film isn't made so, and its structure may differ.", "known_errors": "At 34 sites r²SCAN's search was repeated with twice the effort and another seed. Of their 50 lowest barriers, 37 stayed within 0.05 eV. The rest moved by a median of 24%, and three several-fold, mostly as the defect began in another form. At the full cutoff and with opposite finite differences, 12 hops' r²SCAN prefactors moved by 0.08 of a decade (root mean square; 20%), but the harmonic approximation itself wasn't tested. Converged again in cells eight times as large, in r²SCAN at the lower cutoff, 61 barriers moved by 0.10 eV (root mean square; 12% of their mean), and most where the defect rearranges the film widely. Nine more had saddles whose filled level lay over r²SCAN's conduction edge or within 0.3 eV of it, and at least four of those ionised. Even with their electrons kept at the defect, the nine fell by 25% on average (17% in HSE06 at those structures), and two by over 75%. At the same structures, 31 r²SCAN barriers differed in VASP by 0.05 eV (root mean square; 6%). Against the RPA at the same structures, 36 barriers of defects with H were on average 12% lower in r²SCAN, and 7 to 8% in HSE06 and DD-PBE0, while HISS's scattered by 12%. For 24 of bare vacancies, the root mean square difference was 5% in HSE06 and DD-PBE0, 10% in r²SCAN and 14% in HISS. ", "lab_check": "We found no measurement of single hops in a film, or of H⁻'s, so only H⁺'s long-range diffusion was tested. For H⁺ in crystalline In₂O₃, HSE06's diffusivity at 450 °C was 6 times the measured one, within our bar of 30 times, but its activation energy was 44% (0.21 eV) too high, which misses our bar of 25%. In amorphous InGaZnO₄, HSE06's diffusivity (a geometric mean of eight cells) was off from four measured ones by a factor of 12 (from the logarithms' root mean square), within the bar of 30, being about 12 times too low at 100 °C and 19 times too high at 400. Its activation energy was 54% (0.44 eV) over the slope through those four, which misses the bar of 25%, and the other methods' were 46 to 68% over. The search was widened after the first comparison, in which HSE06 had a factor of 14 and 61%. The four are from one study, by way of a later paper's figure, of films rich in H whose ratio we took to be 1:1:1, and don't lie on one line: deuterium's slope up to 200 °C is 0.89 eV, and H's from 300 °C is 1.29. In crystalline ZnO, where we set no bar as measured slopes disagree, HSE06's diffusivity at 300 °C was about 85 times two measured ones, which traps may lower. Models of films' anneals and transistors' drift that were built on like calculations have missed their tests against measurements.", "cell": {"atoms": "In48 Zn24 O96", "side_Å": 13.05, "film's_density_g/cm³": 6.48}, "site": "cell 1, site 102, an O that was chosen at random, apart from its cell's others", "charges": [{"charge": "+1", "start": {"hydrogen_is": "a hydroxyl", "hydrogen": [{"nearest_O_Å": 1.011, "next_O_Å": 1.54, "between_those_O_Å": 2.55, "nearest_O's_metals": "Zn at 2.00 Å (4 O), In at 2.18 Å (6 O), In at 2.26 Å (6 O)", "Bader_charge_e": 0.62}]}, "search": "17 relaxations at neighbouring places, 30 NEBs and 41 saddles", "hops": [{"hop": "the proton moves to another O", "saddles_on_the_way": 3, "H_moves_Å": [1.97], "film's_change": {"furthest_move": "O by 0.57 Å", "move_over_0.5_Å": "1 O"}, "saddle": {"its_unstable_mode_moves_most": "H", "hydrogen": [{"nearest_O_Å": 1.213, "next_O_Å": 1.23, "between_those_O_Å": 2.4, "nearest_O's_metals": "Zn at 2.01 Å (4 O), In at 2.23 Å (6 O), In at 2.42 Å (6 O), In at 2.51 Å (6 O)", "Bader_charge_e": 0.6}], "imaginary_wavenumber_cm⁻¹": 878}, "end": {"hydrogen_is": "a hydroxyl", "hydrogen": [{"nearest_O_Å": 0.989, "next_O_Å": 1.78, "between_those_O_Å": 2.63, "nearest_O's_metals": "In at 2.16 Å (5 O), In at 2.19 Å (5 O), In at 2.27 Å (6 O)", "Bader_charge_e": 0.59}]}, "end_over_the_start_eV": {"r²SCAN": 0.58, "HSE06": 0.7, "DD-PBE0": 0.7, "HISS": 0.84, "HSE06, relaxed": 0.7}, "barrier's_range_across_methods": {"eV": 0.37, "percent_of_their_mean": 39}, "zero-point_change_eV": -0.18, "other_saddles_that_slow_it": [{"over_r²SCAN's_highest_eV": {"r²SCAN": -0.09, "HSE06": -0.11, "DD-PBE0": -0.11, "HISS": -0.22}, "imaginary_wavenumber_cm⁻¹": 40, "zero-point_change_eV": -0.06, "prefactor_THz": {"100 °C": 220.0, "250 °C": 210.0, "400 °C": 220.0}}, {"over_r²SCAN's_highest_eV": {"r²SCAN": -0.1, "HSE06": -0.12, "DD-PBE0": -0.12, "HISS": -0.17}, "imaginary_wavenumber_cm⁻¹": 81, "zero-point_change_eV": -0.08, "prefactor_THz": {"100 °C": 480.0, "250 °C": 400.0, "400 °C": 380.0}}], "rates": {"100 °C": {"prefactor_THz": 4800.0, "log10_of_the_rate_per_second": {"r²SCAN": 4.6, "HSE06": 2.6, "DD-PBE0": 2.6, "HISS": 0.0, "HSE06, relaxed": 2.6}, "range_in_decades": 4.6, "H's_rate_over_D's": 1.7}, "250 °C": {"prefactor_THz": 1600.0, "log10_of_the_rate_per_second": {"r²SCAN": 7.2, "HSE06": 5.8, "DD-PBE0": 5.8, "HISS": 4.0, "HSE06, relaxed": 5.8}, "range_in_decades": 3.2, "H's_rate_over_D's": 1.5}, "400 °C": {"prefactor_THz": 940.0, "log10_of_the_rate_per_second": {"r²SCAN": 8.7, "HSE06": 7.6, "DD-PBE0": 7.6, "HISS": 6.2, "HSE06, relaxed": 7.6}, "range_in_decades": 2.5, "H's_rate_over_D's": 1.4}}, "notes": ["Its rates, and H's over D's (in r²SCAN), count the other saddles given too, while the barrier and the prefactor beside them are those of r²SCAN's highest alone. A height over it is from single points at both saddles, as the search left them, with spin tested only at a narrow gap. Relaxed HSE06 takes HSE06's."]}, {"hop": "the proton moves to another O", "saddles_on_the_way": 4, "at_the_highest": "H turns on its O", "H_moves_Å": [2.56], "film's_change": {"furthest_move": "Zn by 0.51 Å", "move_over_0.5_Å": "1 Zn"}, "saddle": {"its_unstable_mode_moves_most": "H", "hydrogen": [{"nearest_O_Å": 0.977, "next_O_Å": 1.87, "between_those_O_Å": 2.68, "nearest_O's_metals": "Zn at 1.98 Å (4 O), In at 2.22 Å (6 O), In at 2.56 Å (6 O)", "Bader_charge_e": 0.56}], "atoms_within_3.5_Å_of_the_moving_H_xyz": "H 0.00 0.00 0.00; O -0.04 0.52 -0.82; O 1.27 -0.46 1.30; In 1.23 -1.67 -0.49; In -1.29 1.69 0.60; O -1.34 0.08 2.04; O -0.95 -2.26 -0.18; Zn -1.61 0.56 -2.02; Zn -1.37 -1.86 1.83; O -2.94 0.65 -0.46; O 0.33 2.47 1.81; In 0.61 0.60 2.99; O 3.05 -0.42 -0.86; O 0.94 -2.11 -2.47; In 2.44 1.06 -2.14", "imaginary_wavenumber_cm⁻¹": 440}, "end": {"hydrogen_is": "a hydroxyl", "hydrogen": [{"nearest_O_Å": 0.987, "next_O_Å": 1.74, "between_those_O_Å": 2.6, "nearest_O's_metals": "In at 2.10 Å (5 O), In at 2.13 Å (6 O), In at 2.33 Å (6 O)", "Bader_charge_e": 0.59}]}, "end_over_the_start_eV": {"r²SCAN": 0.66, "HSE06": 0.67, "DD-PBE0": 0.67, "HISS": 0.71, "HSE06, relaxed": 0.67}, "barrier_eV": {"r²SCAN": 0.97, "HISS": 0.93}, "barrier's_range_across_methods": {"eV": 0.04, "percent_of_their_mean": 4}, "zero-point_change_eV": -0.01, "rates": {"100 °C": {"prefactor_THz": 5.6, "log10_of_the_rate_per_second": {"r²SCAN": -0.3, "HSE06": 0.1, "DD-PBE0": 0.1, "HISS": 0.2, "HSE06, relaxed": -0.1}, "range_in_decades": 0.5, "H's_rate_over_D's": 1.2}, "250 °C": {"prefactor_THz": 6.5, "log10_of_the_rate_per_second": {"r²SCAN": 3.5, "HSE06": 3.8, "DD-PBE0": 3.8, "HISS": 3.9, "HSE06, relaxed": 3.6}, "range_in_decades": 0.4, "H's_rate_over_D's": 1.2}, "400 °C": {"prefactor_THz": 7.2, "log10_of_the_rate_per_second": {"r²SCAN": 5.6, "HSE06": 5.8, "DD-PBE0": 5.8, "HISS": 5.9, "HSE06, relaxed": 5.7}, "range_in_decades": 0.3, "H's_rate_over_D's": 1.2}}}], "notes": ["1 of the lowest hops didn't hold at the full cutoff."]}, {"charge": "−1", "start": {"hydrogen_is": "H on metal", "hydrogen": [{"nearest_O_Å": 2.553, "its_metals": "In at 1.91 Å (5 O), In at 2.09 Å (5 O)", "Bader_charge_e": -0.45}]}, "search": "22 relaxations at neighbouring places, 16 NEBs and 17 saddles", "ionising": "It can give electrons to the conduction band, as it becomes a hydroxyl. In r²SCAN the lowest such way found has its top 0.82 eV over the start. That is only an upper bound, and has no rate, since the band lies well over its true edge at this k-point.", "hops": [{"hop": "H moves among the metals", "saddles_on_the_way": 1, "H_moves_Å": [2.44], "film's_change": {"furthest_move": "Zn by 0.79 Å", "move_over_0.5_Å": "1 Zn and 1 O", "bonds_broken": "2 In–O and 1 Zn–O", "bonds_made": "2 In–O"}, "saddle": {"its_unstable_mode_moves_most": "H", "hydrogen": [{"nearest_O_Å": 2.413, "its_metals": "In at 2.05 Å (5 O), In at 2.43 Å (5 O)", "Bader_charge_e": -0.46}], "atoms_within_3.5_Å_of_the_moving_H_xyz": "H 0.00 0.00 0.00; In -0.63 -1.45 -1.31; O 0.10 -2.33 0.60; In -0.40 -0.89 2.22; O -2.37 -0.18 -1.06; O 1.40 0.06 2.80; In 1.80 1.89 1.76; O 1.84 2.70 -0.23; O 2.99 -0.64 -1.47", "imaginary_wavenumber_cm⁻¹": 410}, "end": {"hydrogen_is": "H on metal", "hydrogen": [{"nearest_O_Å": 2.672, "its_metals": "Zn at 1.67 Å (3 O), In at 2.09 Å (5 O)", "Bader_charge_e": -0.43}]}, "end_over_the_start_eV": {"r²SCAN": 0.07, "HSE06": 0.06, "DD-PBE0": 0.06, "HISS": 0.07, "HSE06, relaxed": 0.07}, "barrier_eV": {"r²SCAN": 0.78, "HSE06": 0.8, "DD-PBE0": 0.8, "HISS": 0.87, "HSE06, relaxed": 0.81}, "barrier's_range_across_methods": {"eV": 0.09, "percent_of_their_mean": 11}, "zero-point_change_eV": -0.06, "rates": {"100 °C": {"prefactor_THz": 220.0, "log10_of_the_rate_per_second": {"r²SCAN": 3.8, "HSE06": 3.5, "DD-PBE0": 3.5, "HISS": 2.6, "HSE06, relaxed": 3.4}, "range_in_decades": 1.2, "H's_rate_over_D's": 1.8}, "250 °C": {"prefactor_THz": 160.0, "log10_of_the_rate_per_second": {"r²SCAN": 6.6, "HSE06": 6.5, "DD-PBE0": 6.5, "HISS": 5.8, "HSE06, relaxed": 6.4}, "range_in_decades": 0.8, "H's_rate_over_D's": 1.6}, "400 °C": {"prefactor_THz": 140.0, "log10_of_the_rate_per_second": {"r²SCAN": 8.3, "HSE06": 8.1, "DD-PBE0": 8.1, "HISS": 7.6, "HSE06, relaxed": 8.0}, "range_in_decades": 0.6, "H's_rate_over_D's": 1.5}}}, {"hop": "from H on metal to a hydroxyl", "saddles_on_the_way": 2, "H_moves_Å": [3.25], "film's_change": {"furthest_move": "O by 1.68 Å", "move_over_0.5_Å": "2 O, 1 In and 1 Zn", "bonds_broken": "4 In–O and 1 Zn–O", "bonds_made": "3 In–O and 1 Zn–O"}, "saddle": {"its_unstable_mode_moves_most": "H", "hydrogen": [{"nearest_O_Å": 1.463, "its_metals": "In at 1.88 Å (4 O), In at 2.22 Å (5 O)", "Bader_charge_e": -0.07}], "atoms_within_3.5_Å_of_the_moving_H_xyz": "H 0.00 0.00 0.00; O 1.05 0.39 0.95; In -1.74 -0.71 -0.06; In 0.59 2.06 -0.57; Zn 0.50 -1.00 2.21; O 2.31 0.91 -1.50; O -1.13 -2.09 1.75; O -2.48 0.33 1.68; O -0.87 2.83 0.72; O -1.22 -2.12 -2.05; In -1.13 1.83 2.53; Zn 2.43 1.54 1.87; In 2.58 -1.12 -1.97", "imaginary_wavenumber_cm⁻¹": 1105}, "end": {"hydrogen_is": "a hydroxyl", "hydrogen": [{"nearest_O_Å": 0.977, "next_O_Å": 1.96, "between_those_O_Å": 2.85, "nearest_O's_metals": "Zn at 2.02 Å (4 O), Zn at 2.07 Å (4 O), In at 2.43 Å (5 O)", "Bader_charge_e": 0.58}], "trapped_electrons": {"of_the_highest_filled_level": "In with 4 O has 21% (and gains 0.66 e), In with 3 O has 15% (and gains 0.48 e)", "closest_of_those_metals": "In–In at 3.07 Å, against 3.72 in the perfect film"}}, "end_over_the_start_eV": {"r²SCAN": -0.64, "HSE06": -0.66, "DD-PBE0": -0.66, "HISS": -0.49, "HSE06, relaxed": -0.71}, "barrier_eV": {"r²SCAN": 0.99, "HSE06": 1.04, "DD-PBE0": 1.05, "HISS": 1.21, "HSE06, relaxed": 1.0}, "barrier's_range_across_methods": {"eV": 0.22, "percent_of_their_mean": 20}, "zero-point_change_eV": -0.08, "rates": {"100 °C": {"prefactor_THz": 1200.0, "log10_of_the_rate_per_second": {"HSE06": 1.0, "DD-PBE0": 0.9, "HISS": -1.2, "HSE06, relaxed": 1.6}, "range_in_decades": 2.8, "H's_rate_over_D's": 2.7}, "250 °C": {"prefactor_THz": 560.0, "log10_of_the_rate_per_second": {"HSE06": 4.7, "DD-PBE0": 4.6, "HISS": 3.1, "HSE06, relaxed": 5.1}, "range_in_decades": 2.0, "H's_rate_over_D's": 1.9}, "400 °C": {"prefactor_THz": 410.0, "log10_of_the_rate_per_second": {"HSE06": 6.8, "DD-PBE0": 6.8, "HISS": 5.6, "HSE06, relaxed": 7.1}, "range_in_decades": 1.6, "H's_rate_over_D's": 1.6}}, "notes": ["At the saddle, in r²SCAN, the highest filled level lies over the conduction edge or within 0.3 eV of it, so in a larger cell the band may take its electrons."]}]}], "note_on_the_runs": "A run of rough relaxations has up to four, with the time of all and the steps of the longest.", "run_times": ["rough r²SCAN relaxations of a search, in our DFT code, 5 runs (169 atoms): 128 to 462 s each on 4 vCPUs (AMD EPYC).", "rough r²SCAN bands, with their saddles and descents, in our DFT code, 46 runs (169 atoms): 96 to 1,479 s each on 8 vCPUs (AMD EPYC, Intel Xeon).", "r²SCAN relaxation and single point, in our DFT code, 5 runs (169 atoms): 150 to 213 s each on 8 vCPUs (AMD EPYC).", "single points in HSE06, DD-PBE0, HISS, with the search for lower states, in our DFT code, 9 runs (169 atoms): 38 to 97 s each on one H200.", "HSE06 relaxation and single point, in our DFT code, 5 runs (169 atoms): 20 to 27 s each on one H200.", "the whole cell's rough r²SCAN force constants, by finite differences, in our DFT code, 7 runs (169 atoms): 160 to 188 s each on one H200.", "r²SCAN saddle search and single point, in our DFT code, 5 runs (169 atoms): 185 to 243 s each on 8 vCPUs (AMD EPYC).", "HSE06 saddle search and single point, in our DFT code, 4 runs (169 atoms): 28 to 44 s each on one H200.", "rough r²SCAN relaxations of a search, in our DFT code, 6 runs (169 atoms): 72 to 341 s each on 8 vCPUs (AMD EPYC).", "single points in r²SCAN, HSE06, DD-PBE0, HISS, with the search for lower states, in our DFT code, 5 runs (169 atoms): 41 to 51 s each on one H100.", "the whole cell's rough r²SCAN force constants, by finite differences, in our DFT code, 2 runs (169 atoms): 183 to 191 s each on one H100."]}